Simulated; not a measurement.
{"formula": "Sr3Al2As4", "space_group": "C2/c", "property": "electronic permittivity and Born charges", "method": {"name": "HSE06 perturbation theory, with the ions held, on the structure from r²SCAN+rVV10", "program": "dft", "known_error": "In our tests of HSE06 on 19 crystals without moments, the electronic permittivity was typically 2% from the measured one, and at worst 35% too low."}, "notes": ["Those differ slightly, which adds to the error of any difference between the runs, and can by itself fail a check.", "The indices and the reflectance, at normal incidence, hold well below the gap and above the vibrations, and the polarisability is by Clausius and Mossotti's relation. A single permittivity is a mean over directions, and the single index and the reflectance follow from the mean electronic permittivity. The principal indices are listed lowest first, and the birefringence is their spread.", "Tensors have x along a and y in the plane of a and b, and a Born tensor is that of the atom at its site's listed position, with a row for each direction of the field. An element's sites are numbered in the structure's order.", "The structure's stability wasn't tested in HSE06.", "The remaining notes are on the crystal's structure and ground state.", "The gap in r²SCAN+rVV10 is typically 20 to 30% too narrow, by our tests."], "caution": "Some of these results are doubtful; see the notes after them.", "structure": {"cell": {"a": 13.5, "b": 10.442, "c": 6.806, "beta": 90.48}, "sites": [["Sr", "4e", 0, 0.0982, 0.25], ["Sr", "8f", 0.1221, 0.3704, 0.5381], ["Al", "8f", 0.205, 0.1234, 0.9189], ["As", "8f", 0.116, 0.3245, 0.0245], ["As", "8f", 0.159, 0.0822, 0.5741]], "relaxed_in": "r²SCAN+rVV10", "starting_structure": "a calculated one from the Materials Project"}, "values": {"electronic_permittivity": 7.88, "refractive_index": 2.81, "principal_refractive_indices": [2.733, 2.815, 2.87], "birefringence": 0.137, "reflectance_below_the_gap": 0.225, "electronic_polarisability_Å3_per_formula_unit": 39.9, "electronic_permittivity_tensor": [[7.54, 0, 0.16], [0, 8.24, 0], [0.16, 0, 7.85]], "born_charges_e": [{"site": "Sr1", "mean": 2.32, "tensor": [[3.05, 0, -0.13], [0, 1.74, 0], [0.36, 0, 2.17]]}, {"site": "Sr2", "mean": 2.5, "tensor": [[2.44, 0.29, -0.01], [0.31, 2.83, -0.12], [-0.1, -0.2, 2.24]]}, {"site": "Al", "mean": 2.18, "tensor": [[1.77, 0.14, 0.22], [0.49, 2.64, 0.42], [0.17, -0.14, 2.12]]}, {"site": "As1", "mean": -2.97, "tensor": [[-3.28, 0.14, 0.11], [0, -3.22, -0.25], [0.08, -0.19, -2.41]]}, {"site": "As2", "mean": -2.87, "tensor": [[-2.46, 0.07, -0.26], [-0.05, -3.13, -0.25], [-0.33, -0.3, -3.03]]}]}, "ground_state": {"method": "r²SCAN+rVV10", "program": "dft", "energy_above_hull_meV_per_atom": 0, "magnetic_order": "none"}, "notes_on_the_results": {"notes": ["The field's k-mesh was a little too coarse. So HSE06's response is corrected by two thirds of the change that r²SCAN shows from that mesh to a converged one, since HSE06's electronic permittivity changed by about that share in our tests. Uncorrected, the mean electronic permittivity is 7.71.", "Where the gap without exact exchange is narrow or closed, as it is here, HSE06's electronic permittivity can be far off."]}, "run_times": {"this_property": ["HSE06 single point (18 atoms, 24 k-points): 28 s on 16 vCPUs (AMD EPYC).", "HSE06 DFPT permittivity and Born charges with their ground state (18 atoms, 24 k-points): 28 min on 32 vCPUs (AMD EPYC).", "r²SCAN DFPT permittivity and Born charges with their ground state (18 atoms, 24 k-points): 2.1 min on 16 vCPUs (AMD EPYC).", "r²SCAN DFPT permittivity and Born charges with their ground state (18 atoms, 50 k-points, further k-points of its own for the field's response): 3.0 min on 16 vCPUs (AMD EPYC).", "Together these used 16 vCPU-hours."]}}